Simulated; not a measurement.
{"material": "MoSSe (S–Mo–Se from the bottom) on MoSSe (Se–Mo–S from the bottom), parallel, with added electrons or holes", "series": ["MoSSe (S–Mo–Se from the bottom) on MoSSe (Se–Mo–S from the bottom), parallel: the density of added electrons changes"], "method": "Plane-wave PAW DFT in VASP, for free-standing layers, in r²SCAN+rVV10, rev-vdW-DF2, rev-vdW-DF2 with spin–orbit coupling and LDA at 380 eV and 27×27 k-points. Each method's structures were relaxed with no field or carriers, and their atoms are held, so only the electrons respond. Electrons are added, or for a negative density taken away, with Fermi–Dirac fillings at 300 K and a truncated Coulomb interaction. So their field is the same on both sides, as between two distant, equal gates. A point is null where that field would pull the electrons out into the vacuum. Energies are the electrons' free energies. There is no magnetism, and spin–orbit coupling only where it's named, though it can decide which valleys the carriers fill. VASP's BRMIX warning comes at the first mixing, since the runs start from neutral atoms. With added electrons, the band edge is also sought between the k-points, every 0.02 Å⁻¹ along the lines of symmetry. Each layer's type of structure is assumed, and it may never have been made in that form. The FFT grids are set by hand, so that compared runs share them, and VASP warns wherever one is under its accurate size.", "definitions": "A stacking's letters are its planes' sites from the bottom, with capitals for the anions and a space between layers. Two layers are parallel if the sites run the same way from the first plane of each to its second. In the eclipsed stacking the facing anions lie over each other, and the hollow ones are a third and two thirds of the cell's long diagonal from it. The bridge lies midway between the hollows. The second hollow is the first's mirror image, with the opposite steps. The potential's step is the electrostatic potential in the vacuum above less that below, and so is positive where the dipole points up. With carriers, each side's sloping potential is carried on to the plane midway between the outermost atoms. Each list runs over the stated points.", "known_errors": ["Against measurements, r²SCAN+rVV10's mean absolute error, as a share of their mean, is 38% for the steps of MoS₂'s and WSe₂'s bilayers with up to 5×10¹² carriers/cm² (Deb et al., arXiv:2206.12215; 9 values, mostly too high; 82% in changes between like cases, with 8 of 13 the right way; mark missed). The marks are our own, and were set beforehand. In rev-vdW-DF2 with spin–orbit coupling the error is 52%, with 13 of those changes the right way. Those devices had one gate, where this calculation has two, and their authors warn that the probe underestimates the step under a gate.", "With the atoms held, the lattice's own response is missing."], "added_electrons_1e13_per_cm2": [-3, -1, -0.3, 0, 0.3, 1, 3], "first hollow (AbA BcB)": {"potential's_step_mV": {"r²SCAN+rVV10": [-52.7, -61.2, -64.6, -66.1, -48.3, -30.8, -17.7], "LDA": [-90.7, -97.6, -100.1, -101.2, -93.9, -79.2, -49.8]}, "carriers'_share_on_each_layer_from_the_bottom": {"r²SCAN+rVV10": [[0.47, 0.53], [0.47, 0.53], [0.47, 0.53], null, [0.82, 0.18], [0.69, 0.31], [0.59, 0.41]], "LDA": [[0.47, 0.53], [0.47, 0.53], [0.47, 0.53], null, [0.65, 0.35], [0.64, 0.36], [0.61, 0.39]]}, "Fermi_level_over_the_carriers'_band_edge_meV": {"r²SCAN+rVV10": [-81.0, -15.0, 26.0, null, -38.0, -8.0, 22.0], "LDA": [-93.0, -21.0, 22.0, null, -70.0, -37.0, -2.0]}}, "energies_meV_per_cell": {"the bridge over the first hollow (AbA BcB)": {"r²SCAN+rVV10": [17.02, 16.31, 15.99, 15.85, 15.87, 15.89, 15.76], "LDA": [23.52, 22.15, 21.56, 21.29, 21.32, 21.37, 21.29]}}, "r²SCAN+rVV10_structure_of_the_first_hollow": {"cell_A": [[2.802, -1.6178, 0.0], [2.802, 1.6178, 0.0], [0.0, 0.0, 24.0]], "fractional_positions": {"Se": "0.0000 0.0000 0.3021; 0.3333 0.3333 0.6980", "Mo": "0.3333 0.3333 0.3726; 0.6667 0.6667 0.6274", "S": "0.0000 0.0000 0.4362; 0.3333 0.3333 0.5638"}}, "run_times": ["r²SCAN+rVV10 relaxation in VASP, 3 runs (3 to 6 atoms): 90 to 251 s each on 8 vCPUs (AMD EPYC).", "r²SCAN+rVV10 relaxation in VASP (6 atoms): 186 s on 16 vCPUs (Intel Xeon).", "r²SCAN+rVV10 single point with carriers in VASP, 11 runs (6 atoms): 82 to 304 s each on 32 vCPUs (AMD EPYC, Intel Xeon).", "r²SCAN+rVV10 single point and bands with carriers in VASP, 3 runs (6 atoms): 127 to 216 s each on 32 vCPUs (AMD EPYC).", "rev-vdW-DF2 relaxation in VASP, 3 runs (3 to 6 atoms): 106 to 332 s each on 8 vCPUs (AMD EPYC, Intel Xeon).", "rev-vdW-DF2 single point with carriers in VASP, 4 runs (6 atoms): 52 to 105 s each on 16 vCPUs (AMD EPYC).", "rev-vdW-DF2 single point and bands with carriers in VASP, 3 runs (6 atoms): 105 to 228 s each on 16 vCPUs (AMD EPYC).", "rev-vdW-DF2 single point with carriers in VASP, 7 runs (6 atoms): 96 to 139 s each on 32 vCPUs (AMD EPYC, Intel Xeon).", "rev-vdW-DF2 single point with carriers and spin–orbit coupling in VASP, 11 runs (6 atoms): 311 to 1,482 s each on 32 vCPUs (AMD EPYC, Intel Xeon).", "rev-vdW-DF2 single point and bands with carriers and spin–orbit coupling in VASP, 3 runs (6 atoms): 462 to 593 s each on 32 vCPUs (AMD EPYC, Intel Xeon).", "LDA relaxation in VASP, 3 runs (3 to 6 atoms): 43 to 331 s each on 8 vCPUs (AMD EPYC, Intel Xeon).", "LDA single point with carriers in VASP, 4 runs (6 atoms): 49 to 78 s each on 16 vCPUs (AMD EPYC, Intel Xeon).", "LDA single point and bands with carriers in VASP, 3 runs (6 atoms): 134 to 243 s each on 16 vCPUs (AMD EPYC).", "LDA single point with carriers in VASP, 7 runs (6 atoms): 52 to 114 s each on 32 vCPUs (AMD EPYC, Intel Xeon)."]}